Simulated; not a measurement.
{"formula": "NbPd4Zn5", "space_group": "P4/mmm", "property": "plasma frequency and Fermi velocity", "method": {"name": "r²SCAN", "program": "The DFT code and BoltzTraP2 26.3.1", "known_error": "In our tests on 28 metals, its plasma frequencies missed the measured ones by 13% in the median and were mostly too high, most of all in the magnets Fe and FeSn, at 1.7 and 2.6 times the measured."}, "notes": ["BoltzTraP2 interpolated the bands from 387 irreducible k-points. The sums over the Fermi surface are at 300 K, without spin–orbit coupling. The plasma frequency is Drude's, unscreened. All electrons are taken to have one mean free path λ, which isn't calculated. Correlations that make electrons heavier are left out."], "structure": {"cell": {"a": 2.888, "c": 17.178}, "sites": [["Nb", "1a", 0, 0, 0], ["Pd", "2g", 0, 0, 0.2101], ["Pd", "2g", 0, 0, 0.4032], ["Zn", "1d", 0.5, 0.5, 0.5], ["Zn", "2h", 0.5, 0.5, 0.1131], ["Zn", "2h", 0.5, 0.5, 0.3058]], "relaxed_in": "r²SCAN", "starting_structure": "a calculated one from the Alexandria database"}, "values": {"plasma_frequency_eV": 5.2, "rms_fermi_velocity_1e5_m_per_s": 7.0, "resistivity_times_mean_free_path_1e-16_ohm_m2": 13.6, "lowest_plasma_frequency_eV": 5.0, "highest_plasma_frequency_eV": 5.57, "resistivity_times_mean_free_path_along_best_axis_1e-16_ohm_m2": 11.9, "resistivity_times_mean_free_path_along_worst_axis_1e-16_ohm_m2": 14.6}, "ground_state": {"method": "r²SCAN", "program": "dft", "energy_above_hull_meV_per_atom": 34, "magnetic_order": "none"}, "notes_on_the_results": {"notes": ["The plasma frequency is 5.00 eV in the ab plane and 5.57 along c, with a root mean square of 5.20. On their own k-mesh, these sums have 0.30 states per eV and atom at the Fermi level.", "The resistivity times λ is 14.6 × 10⁻¹⁶ Ω m² in the ab plane and 11.9 along c, with a harmonic mean of 13.6."]}, "run_times": {"this_property": ["r²SCAN single point with band energies (10 atoms, 392 k-points, bands at 70 k-points): 28 s on 4 vCPUs (AMD EPYC).", "r²SCAN single point with band energies, 4 runs (10 atoms, 392 k-points): from 13 s (bands at 162 k-points) to 20 s (bands at 387 k-points) on 16 vCPUs, summing to 66 s.", "BoltzTraP2, band interpolation and Boltzmann transport, 3 runs (10 atoms, 9 bands): from 10 s (70 irreducible k-points) to 11 s (387 irreducible k-points) on 4 vCPUs (Intel Xeon), summing to 32 s.", "Together these used 22 vCPU-minutes."]}}